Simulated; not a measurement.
{"formula": "NbMnRuZn", "space_group": "F-43m", "property": "optical response and colour of a metal", "method": {"name": "r²SCAN", "program": "dft", "known_error": "In our tests on 21 metals, its reflectance near 633 nm missed the measured one by 4 percentage points in the median, but by 19 to 28 in copper, TiN and AuAl₂, and in an earlier test by 38 in VN."}, "notes": ["The spectrum is that of independent particles, without local fields or spin–orbit coupling. The free electrons' damping isn't calculated, but taken as 0.1 eV. The transitions between bands are smeared by 0.1 eV, and their lifetimes, which would smooth peaks and dips, are left out.", "A reflectance is a flat surface's at normal incidence, and the colour is that of its mirror reflection in daylight. They and ε are means over polarisations. The film is free-standing and has that mean ε, and the sunlight is AM1.5G. The sphere is far smaller than the wavelength, and a value for a range is a mean over photon energy. The dip is the lowest clear local minimum from 390 to 750 nm, and its place is only rough.", "These are the figures of the magnetic order that is given, and can change much with that order. The plasma energy and colour can be far off if the moments are false. Its magnetic order, with its orbitals, has less symmetry than the structure, and so adds to any difference between polarisations. Domains, or warmth, would average that part out.", "The lowest plasmon is taken as the first energy at which ε₁ rises through zero with an ε₂ under 2, or under 5 if that zero is sharp. The strongest peak of energy loss can lie far higher. Over 8 eV ε₁ often grazes zero, so the plasmon can be many eV wide, and another zero could have counted. Its energy hasn't been tested against measurement.", "The remaining notes are on the crystal's structure and ground state.", "r²SCAN can give a metal moments that are too large, or that the real one lacks, and can choose the wrong order."], "caution": "The crystal's structure or ground state is in some doubt; see the notes after the results.", "structure": {"cell": {"a": 6.158}, "sites": [["Nb", "4a", 0, 0, 0], ["Mn", "4c", 0.25, 0.25, 0.25], ["Ru", "4d", 0.75, 0.75, 0.75], ["Zn", "4b", 0.5, 0.5, 0.5]], "relaxed_in": "r²SCAN", "starting_structure": "a calculated one from the Open Quantum Materials Database"}, "values": {"unscreened_plasma_energy_of_free_electrons_eV": 2.66, "polarisation_of_plasmon_and_onset": "in the direction in which the crystal conducts best", "lowest_plasmon_eV": 15.39, "interband_onset_eV": null, "reflectance_percent": {"450 nm": 56, "550 nm": 57, "633 nm": 59, "650 nm": 59}, "permittivity_at_633_nm": {"ε1": 8.7, "ε2": 36}, "dip_in_reflectance": {"wavelength_nm": 520, "reflectance_percent": 54}, "interband_ε2": {"0.5 eV": 39, "0.75 eV": 41, "1 eV": 45, "1.25 eV": 35, "1.5 eV": 24, "2 eV": 35, "3 eV": 25, "5 eV": 10}, "colour_CIELAB": {"L*": 80, "a*": 2, "b*": 1, "C*": 3}, "sunlight_absorbed_by_an_opaque_piece_percent": 42, "daylight_through_a_10_nm_film_percent": 14, "width_of_hyperbolic_range_eV": null, "absorption_of_a_small_sphere_in_water_um2_per_um3": {"400 to 700 nm": 8.8, "700 to 1350 nm": 3.6}, "mean_interband_ε2_from_800_to_2500_nm": 37}, "ground_state": {"method": "r²SCAN", "program": "dft", "energy_above_hull_meV_per_atom": 51, "magnetic_order": "antiferromagnetic"}, "notes_on_the_results": {"notes": ["The free electrons' plasma energy is 2.66 eV (3.3 at 55° from a, 2.2 at 36° from c and 2.2 at 42° from a). The plasmon is given for light polarised in the direction in which the crystal conducts best. That polarisation's ε₁ first rises through zero at 0.48 eV, but with an ε₂ of 58 that is too damped to count as a plasmon. The lowest zero that is sharp, or has little loss, is the plasmon at 15.39 eV.", "Up to 8 eV, the mean ε₂ of the transitions between bands has local peaks of 49 at 0.9 eV and 37 at 1.9 eV. For light polarised in the direction in which the crystal conducts best, the ε₂ of the transitions between bands is already over 1 at 0.3 eV, the lowest energy that is looked at, so no onset is given. A clear window, in which it stays under 1 just above the plasmon, is looked for only where the plasmon lies under 5 eV.", "At 633 nm, depending on the polarisation, the reflectance runs from 53 to 63%, a contrast of 10 points.", "Between 0.5 and 5 eV, a small sphere of it in water absorbs with its most prominent peak at 1.48 eV, where its cross-section for each volume is 5.5 μm² per μm³ and ε is −1.8 + 15i for the polarisation that absorbs most. By 5 eV that cross-section has risen further, to 50. The sphere's plasmon needs ε₁ near −3.5 and a small ε₂.", "From 0.92 eV to 1.50 eV, ε₁ is negative for one polarisation and positive for another, and that is the widest of several such stretches. But to count as hyperbolic it has to be larger in size than ε₂ in both, and no such range is 0.05 eV wide. Within that stretch it comes nearest at 1.34 eV, where ε is −12 + 23i at 55° from c and 16 + 31i at 35° from a.", "The order of its spins splits polarisations that the structure makes alike, so its contrast between polarisations and any hyperbolic range may owe something to that order, and aren't given as values.", "The remaining notes are on the crystal's structure and ground state.", "In its magnetic order, a distortion strains the crystal by up to 0.5% and shifts atoms by up to 0.02 Å, which is averaged out in the structure that is given."]}, "run_times": {"this_property": ["r²SCAN single point with independent-particle optics (8 atoms, 864 k-points, 124 bands, k·p interpolation between the k-points, spin-polarised): 46 s on 16 vCPUs (AMD EPYC)."]}}